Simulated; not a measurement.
{"formula": "SrCa3Zn2", "space_group": "P4mm", "property": "Bader charges", "method": {"name": "r²SCAN, with Bader's analysis of the density", "program": "our DFT code", "known_error": "In our tests on over 100 crystals, our DFT code's and VASP's mean charges of an element differed by 0.01 e in the median, and by about 0.3 e at most, in perchlorates, where our DFT code's match a calculation with all the electrons."}, "notes": ["Sites are numbered by element in the order of the structure's list, and are given only where an element's atoms differ by 0.05 e or more.", "A Bader charge is not an oxidation state: in a salt it's usually smaller, and in an alloy it also counts how the atoms share the space.", "Our own script averages the atoms' charges, and gives any maximum of the density on a bond between two like atoms of a non-metal or metalloid to those atoms.", "Electrons between the atoms, as in an electride, count as an atom's unless the density has a maximum there."], "values": {"mean_charges_e": {"Sr": 1.06, "Ca": 1.08, "Zn": -2.15}, "charges_of_unlike_sites_e": {"Ca1": 1.14, "Ca2": 1.14, "Ca3": 0.97}, "mean_basin_volumes_Å3": {"Sr": 26.7, "Ca": 21.5, "Zn": 50.1}}, "structure": {"cell": {"a": 3.774, "c": 13.443}, "sites": [["Sr", "1a", 0, 0, 0], ["Ca", "1a", 0, 0, 0.2724], ["Ca", "1b", 0.5, 0.5, 0.4947], ["Ca", "1b", 0.5, 0.5, 0.7551], ["Zn", "1a", 0, 0, 0.625], ["Zn", "1b", 0.5, 0.5, 0.1479]], "relaxed_in": "r²SCAN", "starting_structure": "a calculated one from the Open Quantum Materials Database"}, "ground_state": {"method": "r²SCAN", "program": "our DFT code", "energy_above_hull_meV_per_atom": 19, "magnetic_order": "none"}, "run_times": {"this_property": ["Our DFT code, r²SCAN single point with Bader charges (6 atoms, 486 k-points): 25 s on 4 vCPUs (AMD EPYC)."]}}